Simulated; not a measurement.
{"formula": "ScZr4Ru", "space_group": "C2/m", "property": "Mössbauer parameters", "of": {"nucleus": "99Ru"}, "method": {"name": "r²SCAN", "program": "dft", "known_error": "In our tests its isomer shifts missed 11 measured ones by 0.06 mm/s on average, of a range of 1.9."}, "notes": ["The parameters are for atoms at rest. Velocities are for the γ ray of 89.4 keV. The coupling is eQVzz, for the excited level's tabulated quadrupole moment Q of +231 mb (Stone, IAEA, INDC(NDS)-0833, 2021).", "The isomer shift is against Ru metal, from the density at the nucleus by a straight line that is fitted to the measured shifts of 11 sites. Four of those are complex ions, which we calculated in salts of our own choice. We haven't compared this nucleus's calculated couplings with measured ones."], "values": {"sites": {"Ru": {"isomer_shift_mm_per_s": 0.04, "quadrupole_coupling_mm_per_s": 0.6, "Vzz_1e21_V_per_m2": 7.76, "asymmetry": 0.19, "Vzz_axis": "towards a neighbouring Zr"}}}, "structure": {"cell": {"a": 10.438, "b": 4.858, "c": 6.054, "beta": 124.12}, "sites": [["Sc", "2a", 0, 0, 0], ["Zr", "4i", 0.2882, 0, 0.6449], ["Zr", "4i", 0.3552, 0, 0.1974], ["Ru", "2c", 0, 0, 0.5]], "relaxed_in": "r²SCAN", "starting_structure": "a calculated one from the Alexandria database"}, "ground_state": {"method": "r²SCAN", "program": "dft", "energy_above_hull_meV_per_atom": 55, "magnetic_order": "none"}, "notes_on_the_results": {"notes": ["By Löwdin's projections, Ru's d orbitals hold 7.45 electrons, and dxy + dx²−y² − (dxz + dyz)/2 − dz² is +0.03, with z along the axis of Vzz. These counts move charge from anions to cations, so they compare only between sites with like neighbours, and to about 0.03 electron. A positive imbalance makes Vzz more positive, but uneven p orbitals, which aren't counted, often outweigh it."]}, "run_times": {"this_property": ["r²SCAN single point with electric field gradients, 2 runs (6 atoms): 12 s (1,536 k-points) and 25 s (3,200 k-points) on 16 vCPUs (AMD EPYC).", "r²SCAN single point (6 atoms, 640 k-points): 28 s on 4 vCPUs (AMD EPYC).", "Together these used 12 vCPU-minutes."]}}